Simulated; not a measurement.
{"formula": "W2Ga5", "space_group": "P4/mbm", "property": "shifts of the vibrations at Γ with pressure", "method": {"name": "harmonic modes at Γ, from force constants by perturbation theory in r²SCAN, in cells with 2% less and more volume, with the shape and atoms relaxed", "program": "The DFT code, with our own scripts for the modes and their slopes", "known_error": "In our only test on a metal, Sb, the slope was nearly twice the measured one, while in 14 insulators without moments, half of 62 measured slopes, all under 10 cm⁻¹ per GPa, were met within 0.4."}, "notes": ["A Grüneisen parameter is −d ln ν/d ln V, and a slope is that times the frequency over the bulk modulus, both at zero pressure and 0 K.", "Under 50 cm⁻¹ neither a Grüneisen parameter nor a slope counts as a value, since a small error in the forces can change them much.", "In our tests, two codes' Grüneisen parameters differed by up to 0.15 for lines above 170 cm⁻¹, and mostly by up to 0.4 for those from 90 to 150, and none under 90 was compared. For a line near 90 cm⁻¹ that pressure softens fast, they were −5.9 and −4.4.", "In our tests on 20 non-magnetic metals in r²SCAN, 1.5 times the k-points along each axis changed the highest line's Grüneisen parameter by 3% or less in 18, and by 10 and 14% in the other two.", "The k-points can move a metal's low modes far: in our tests a denser mesh raised one by half in one metal, and made a large imaginary one real in another.", "The values leave out spin–orbit coupling."], "caution": "Some of these results are doubtful; see the notes after them.", "structure": {"cell": {"a": 9.075, "c": 2.706}, "sites": [["W", "4g", 0.1794, 0.6794, 0], ["Ga", "2c", 0, 0.5, 0.5], ["Ga", "8j", 0.0583, 0.1993, 0.5]], "relaxed_in": "r²SCAN", "starting_structure": "a calculated one from the Materials Project"}, "values": {"highest_mode_slope_cm-1_per_GPa": 2.9, "highest_mode_gruneisen_parameter": 1.7, "least_gruneisen_parameter_of_modes_from_50_cm-1": 0.4, "modes": [{"frequency_cm-1": 34, "symmetry": "B1u", "allowed_in": "neither Raman nor infrared", "gruneisen_parameter": null, "slope_cm-1_per_GPa": null, "kinetic_energy_and_motion": "W 95%"}, {"frequency_cm-1": 42, "symmetry": "Eg", "allowed_in": "Raman", "gruneisen_parameter": null, "slope_cm-1_per_GPa": null, "kinetic_energy_and_motion": "W 91%"}, {"frequency_cm-1": 73, "symmetry": "B1g", "allowed_in": "Raman", "gruneisen_parameter": 0.9, "slope_cm-1_per_GPa": 0.4, "kinetic_energy_and_motion": "Ga 92%"}, {"frequency_cm-1": 83, "symmetry": "Eu", "allowed_in": "infrared", "gruneisen_parameter": 0.9, "slope_cm-1_per_GPa": 0.5, "kinetic_energy_and_motion": "Ga 92%"}, {"frequency_cm-1": 83, "symmetry": "B2g", "allowed_in": "Raman", "gruneisen_parameter": 0.4, "slope_cm-1_per_GPa": 0.2, "kinetic_energy_and_motion": "Ga 95%"}, {"frequency_cm-1": 86, "symmetry": "Eg", "allowed_in": "Raman", "gruneisen_parameter": 3.4, "slope_cm-1_per_GPa": 1.9, "kinetic_energy_and_motion": "Ga 93%"}, {"frequency_cm-1": 88, "symmetry": "B2u", "allowed_in": "neither Raman nor infrared", "gruneisen_parameter": 2.2, "slope_cm-1_per_GPa": 1.3, "kinetic_energy_and_motion": "Ga 100%"}, {"frequency_cm-1": 91, "symmetry": "B1u", "allowed_in": "neither Raman nor infrared", "gruneisen_parameter": 2.3, "slope_cm-1_per_GPa": 1.4, "kinetic_energy_and_motion": "Ga 98%"}, {"frequency_cm-1": 91, "symmetry": "Eg", "allowed_in": "Raman", "gruneisen_parameter": 2.5, "slope_cm-1_per_GPa": 1.4, "kinetic_energy_and_motion": "Ga 99%"}, {"frequency_cm-1": 92, "symmetry": "A1u", "allowed_in": "neither Raman nor infrared", "gruneisen_parameter": 2.6, "slope_cm-1_per_GPa": 1.6, "kinetic_energy_and_motion": "Ga 100%"}, {"frequency_cm-1": 94, "symmetry": "A2u", "allowed_in": "infrared", "gruneisen_parameter": 3.8, "slope_cm-1_per_GPa": 2.3, "kinetic_energy_and_motion": "Ga 67%, W 33%"}, {"frequency_cm-1": 97, "symmetry": "B1g", "allowed_in": "Raman", "gruneisen_parameter": 1.6, "slope_cm-1_per_GPa": 1.0, "kinetic_energy_and_motion": "W 74%, Ga 26%"}, {"frequency_cm-1": 100, "symmetry": "B1u", "allowed_in": "neither Raman nor infrared", "gruneisen_parameter": 2.6, "slope_cm-1_per_GPa": 1.6, "kinetic_energy_and_motion": "Ga 97%"}, {"frequency_cm-1": 102, "symmetry": "Eu", "allowed_in": "infrared", "gruneisen_parameter": 3.1, "slope_cm-1_per_GPa": 2.1, "kinetic_energy_and_motion": "W 60%, Ga 40%"}, {"frequency_cm-1": 104, "symmetry": "A2u", "allowed_in": "infrared", "gruneisen_parameter": 2.6, "slope_cm-1_per_GPa": 1.7, "kinetic_energy_and_motion": "Ga 85%, W 15%"}, {"frequency_cm-1": 107, "symmetry": "A1g", "allowed_in": "Raman", "gruneisen_parameter": 1.5, "slope_cm-1_per_GPa": 1.0, "kinetic_energy_and_motion": "W 64%, Ga 36%"}, {"frequency_cm-1": 124, "symmetry": "Eu", "allowed_in": "infrared", "gruneisen_parameter": 1.9, "slope_cm-1_per_GPa": 1.5, "kinetic_energy_and_motion": "Ga 62%, W 38%"}, {"frequency_cm-1": 138, "symmetry": "A1g", "allowed_in": "Raman", "gruneisen_parameter": 3.2, "slope_cm-1_per_GPa": 2.9, "kinetic_energy_and_motion": "Ga 99%"}, {"frequency_cm-1": 138, "symmetry": "A2g", "allowed_in": "neither Raman nor infrared", "gruneisen_parameter": 2.2, "slope_cm-1_per_GPa": 1.9, "kinetic_energy_and_motion": "W 93%"}, {"frequency_cm-1": 142, "symmetry": "A2g", "allowed_in": "neither Raman nor infrared", "gruneisen_parameter": 3.2, "slope_cm-1_per_GPa": 3.0, "kinetic_energy_and_motion": "Ga 97%"}, {"frequency_cm-1": 153, "symmetry": "B2g", "allowed_in": "Raman", "gruneisen_parameter": 1.8, "slope_cm-1_per_GPa": 1.7, "kinetic_energy_and_motion": "W 92%"}, {"frequency_cm-1": 168, "symmetry": "Eu", "allowed_in": "infrared", "gruneisen_parameter": 1.7, "slope_cm-1_per_GPa": 1.8, "kinetic_energy_and_motion": "Ga 94%"}, {"frequency_cm-1": 185, "symmetry": "A2g", "allowed_in": "neither Raman nor infrared", "gruneisen_parameter": 2.34, "slope_cm-1_per_GPa": 2.8, "kinetic_energy_and_motion": "Ga 96%"}, {"frequency_cm-1": 211, "symmetry": "A1g", "allowed_in": "Raman", "gruneisen_parameter": 2.1, "slope_cm-1_per_GPa": 2.9, "kinetic_energy_and_motion": "Ga 65%, W 35%"}, {"frequency_cm-1": 218, "symmetry": "Eu", "allowed_in": "infrared", "gruneisen_parameter": 2.21, "slope_cm-1_per_GPa": 3.1, "kinetic_energy_and_motion": "Ga 94%"}, {"frequency_cm-1": 230, "symmetry": "Eu", "allowed_in": "infrared", "gruneisen_parameter": 2.17, "slope_cm-1_per_GPa": 3.2, "kinetic_energy_and_motion": "Ga 88%"}, {"frequency_cm-1": 254, "symmetry": "B2g", "allowed_in": "Raman", "gruneisen_parameter": 2.03, "slope_cm-1_per_GPa": 3.3, "kinetic_energy_and_motion": "Ga 96%"}, {"frequency_cm-1": 260, "symmetry": "B1g", "allowed_in": "Raman", "gruneisen_parameter": 2.16, "slope_cm-1_per_GPa": 3.6, "kinetic_energy_and_motion": "Ga 82%, W 18%"}, {"frequency_cm-1": 267, "symmetry": "Eu", "allowed_in": "infrared", "gruneisen_parameter": 1.7, "slope_cm-1_per_GPa": 2.9, "kinetic_energy_and_motion": "Ga 83%, W 17%"}], "bulk_modulus_GPa": 156, "percent_change_of_axes_for_1_percent_of_volume": {"a": 0.37, "c": 0.25}}, "ground_state": {"method": "r²SCAN", "program": "dft", "energy_above_hull_meV_per_atom": 125, "magnetic_order": "none"}, "notes_on_the_results": {"notes": ["If it's really a metal, free electrons largely hide the infrared lines.", "A separate calculation of its harmonic spectrum, by frozen waves, found no imaginary mode at its own wavevectors."]}, "run_times": {"this_property": ["r²SCAN relaxation in a fixed cell, 5 runs (14 atoms, 384 k-points): from 8 s (1 step) to 44 s (4 steps) on 16 vCPUs, summing to 2.1 min.", "r²SCAN DFPT Γ-point phonons with their ground state, 3 runs (14 atoms, 384 k-points): 27 to 37 min each on 16 vCPUs (Intel Xeon), summing to 94 min.", "Together these used 26 vCPU-hours."]}}